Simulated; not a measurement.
{"formula": "Hf3Pt5", "space_group": "P4/mmm", "property": "optical response and colour of a metal", "method": {"name": "r²SCAN", "program": "dft", "known_error": "In our tests on 21 metals, its reflectance near 633 nm missed the measured one by 4 percentage points in the median, but by 19 to 28 in copper, TiN and AuAl₂, and in an earlier test by 38 in VN."}, "notes": ["The spectrum is that of independent particles, without local fields or spin–orbit coupling. The free electrons' damping isn't calculated, but taken as 0.1 eV. The transitions between bands are smeared by 0.1 eV, and their lifetimes, which would smooth peaks and dips, are left out.", "A reflectance is a flat surface's at normal incidence, and the colour is that of its mirror reflection in daylight. They and ε are means over polarisations. The film is free-standing and has that mean ε, and the sunlight is AM1.5G. The sphere is far smaller than the wavelength, and a value for a range is a mean over photon energy. The dip is the lowest clear local minimum from 390 to 750 nm, and its place is only rough.", "The lowest plasmon is taken as the first energy at which ε₁ rises through zero with an ε₂ under 2, or under 5 if that zero is sharp. The strongest peak of energy loss can lie far higher. Over 8 eV ε₁ often grazes zero, so the plasmon can be many eV wide, and another zero could have counted. Its energy hasn't been tested against measurement."], "values": {"unscreened_plasma_energy_of_free_electrons_eV": 4.73, "least_unscreened_plasma_energy_over_polarisations_eV": 3.83, "polarisation_of_plasmon_and_onset": "across c", "lowest_plasmon_eV": 12.1, "interband_onset_eV": null, "reflectance_percent": {"450 nm": 40, "550 nm": 38, "633 nm": 35, "650 nm": 34}, "permittivity_at_633_nm": {"ε1": 7.6, "ε2": 8.8}, "dip_in_reflectance": {"wavelength_nm": 660, "reflectance_percent": 34}, "interband_ε2": {"0.5 eV": 39, "0.75 eV": 25, "1 eV": 19, "1.25 eV": 16, "1.5 eV": 10, "2 eV": 8.9, "3 eV": 13, "5 eV": 16}, "colour_CIELAB": {"L*": 68, "a*": -2, "b*": -3, "C*": 4}, "sunlight_absorbed_by_an_opaque_piece_percent": 51, "daylight_through_a_10_nm_film_percent": 38, "width_of_hyperbolic_range_eV": 0.0, "absorption_of_a_small_sphere_in_water_um2_per_um3": {"400 to 700 nm": 10, "700 to 1350 nm": 9.3}, "mean_interband_ε2_from_800_to_2500_nm": 20}, "structure": {"cell": {"a": 3.465, "c": 11.618}, "sites": [["Hf", "1a", 0, 0, 0], ["Hf", "2h", 0.5, 0.5, 0.3598], ["Pt", "1b", 0, 0, 0.5], ["Pt", "2g", 0, 0, 0.2563], ["Pt", "2h", 0.5, 0.5, 0.1199]], "relaxed_in": "r²SCAN", "starting_structure": "a calculated one from the Alexandria database"}, "ground_state": {"method": "r²SCAN", "program": "dft", "energy_above_hull_meV_per_atom": 19, "magnetic_order": "none"}, "notes_on_the_results": {"notes": ["The free electrons' plasma energy is 4.73 eV (5.1 across c and 3.8 along c). The plasmon is given for light polarised across c, where the crystal conducts best. That polarisation's ε₁ first rises through zero at 1.69 eV, but with an ε₂ of 8.8 that is too damped to count as a plasmon. The lowest zero that is sharp, or has little loss, is the plasmon at 12.10 eV.", "Up to 8 eV, the mean ε₂ of the transitions between bands has a local peak of 20 at 4.5 eV. For light polarised across c, the ε₂ of the transitions between bands is already over 1 at 0.3 eV, the lowest energy that is looked at, so no onset is given. A clear window, in which it stays under 1 just above the plasmon, is looked for only where the plasmon lies under 5 eV.", "At 633 nm, depending on the polarisation, it reflects 33% across c and 37% along c, a contrast of 4 points.", "Between 0.5 and 5 eV, a small sphere of it in water absorbs with its most prominent peak at 1.64 eV, where its cross-section for each volume is 15 μm² per μm³ and ε is −1.3 + 9.2i for the polarisation that absorbs most. By 5 eV that cross-section has risen further, to 32. The sphere's plasmon needs ε₁ near −3.5 and a small ε₂.", "From 1.08 eV to 1.69 eV, ε₁ is negative for one polarisation and positive for another, and that is the widest of several such stretches. But to count as hyperbolic it has to be larger in size than ε₂ in both, and no such range is 0.05 eV wide. Within that stretch it comes nearest at 1.49 eV, where ε is −5.5 + 11i across c and 5.0 + 9.8i along c."]}, "run_times": {"this_property": ["r²SCAN single point with independent-particle optics (8 atoms, 486 k-points, 169 bands, k·p interpolation between the k-points): 2.2 min on 4 vCPUs (AMD EPYC)."]}}